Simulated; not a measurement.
{"formula": "Mg2GeS4", "space_group": "Pnma", "property": "electronic permittivity and Born charges", "method": {"name": "HSE06 perturbation theory, with the ions held, on the structure from r²SCAN", "program": "dft", "known_error": "In our tests of HSE06 on 19 crystals without moments, the electronic permittivity was typically 2% from the measured one, and at worst 35% too low."}, "notes": ["Those differ slightly, which adds to the error of any difference between the runs, and can by itself fail a check.", "The indices and the reflectance, at normal incidence, hold well below the gap and above the vibrations, and the polarisability is by Clausius and Mossotti's relation. A single permittivity is a mean over directions, and the single index and the reflectance follow from the mean electronic permittivity. The principal indices are listed lowest first, and the birefringence is their spread.", "Tensors have x along a and y in the plane of a and b, and a Born tensor is that of the atom at its site's listed position, with a row for each direction of the field. An element's sites are numbered in the structure's order.", "The structure's stability wasn't tested in HSE06.", "The remaining notes are on the crystal's structure and ground state.", "The gap in r²SCAN is typically 20 to 30% too narrow, by our tests."], "caution": "Some of these results are doubtful; see the notes after them.", "values": {"electronic_permittivity": 4.81, "refractive_index": 2.19, "principal_refractive_indices": [2.147, 2.15, 2.282], "birefringence": 0.135, "reflectance_below_the_gap": 0.14, "electronic_polarisability_Å3_per_formula_unit": 19.3, "electronic_permittivity_tensor": [[4.61, 0, 0], [0, 4.62, 0], [0, 0, 5.21]], "born_charges_e": [{"site": "Mg1", "mean": 2.2, "tensor": [[1.78, -0.57, 0.19], [-0.43, 2.26, -0.28], [-0.14, 0.15, 2.55]]}, {"site": "Mg2", "mean": 2.48, "tensor": [[2.79, 0, 0.12], [0, 2.39, 0], [-0.12, 0, 2.26]]}, {"site": "Ge", "mean": 2.67, "tensor": [[2.27, 0, -0.02], [0, 2.5, 0], [0.01, 0, 3.24]]}, {"site": "S1", "mean": -1.79, "tensor": [[-2.2, 0, -0.01], [0, -1.4, 0], [0.14, 0, -1.78]]}, {"site": "S2", "mean": -1.86, "tensor": [[-1.43, 0, -0.04], [0, -1.41, 0], [-0.03, 0, -2.73]]}, {"site": "S3", "mean": -1.85, "tensor": [[-1.61, 0.24, 0.02], [0.35, -2.17, 0.02], [-0.01, 0.13, -1.77]]}]}, "structure": {"cell": {"a": 12.83, "b": 7.463, "c": 6.024}, "sites": [["Mg", "4a", 0, 0, 0], ["Mg", "4c", 0.2307, 0.25, 0.4957], ["Ge", "4c", 0.4107, 0.25, 0.913], ["S", "4c", 0.0685, 0.25, 0.744], ["S", "4c", 0.4075, 0.25, 0.2763], ["S", "8d", 0.167, 0.5179, 0.2492]], "relaxed_in": "r²SCAN", "starting_structure": "a calculated one from the Materials Project"}, "ground_state": {"method": "r²SCAN", "program": "dft", "energy_above_hull_meV_per_atom": 0, "magnetic_order": "none"}, "notes_on_the_results": {"notes": ["The field's k-mesh was a little too coarse. So HSE06's response is corrected by two thirds of the change that r²SCAN shows from that mesh to a converged one, since HSE06's electronic permittivity changed by about that share in our tests. Uncorrected, the mean electronic permittivity is 4.73."]}, "run_times": {"this_property": ["HSE06 single point (28 atoms, 8 k-points): 29 s on 16 vCPUs (AMD EPYC).", "HSE06 DFPT permittivity and Born charges with their ground state (28 atoms, 8 k-points): 13 min on 32 vCPUs (AMD EPYC).", "r²SCAN DFPT permittivity and Born charges with their ground state (28 atoms, 8 k-points): 96 s on 16 vCPUs (AMD EPYC).", "r²SCAN DFPT permittivity and Born charges with their ground state (28 atoms, 36 k-points, further k-points of its own for the field's response): 74 s on 16 vCPUs (AMD EPYC).", "Together these used 7.9 vCPU-hours."]}}